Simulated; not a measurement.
{"formula": "CaMgNiGe2", "space_group": "I-4m2", "property": "electric field gradients and quadrupole couplings", "method": {"name": "r²SCAN", "program": "our DFT code", "known_error": "In our tests on 74 crystals, 83 quadrupole couplings of various elements lay typically 10% from the measured ones, and within 25% four times in five, though small ones can be far off."}, "notes": ["The gradients are for atoms at rest. Vzz is the tensor's principal value of largest size. A coupling is the size of eQVzz/h, for the isotope's tabulated quadrupole moment Q (Stone, IAEA, INDC(NDS)-0833, 2021).", "The gradient at Ni is less sure than the known error says. In our repeats of gradients over 0.3 × 10²¹ V/m² that passed our other checks, our DFT code's and VASP's sizes differed by over a quarter at 17 of 48 sites of Ni and 12 of 44 of Ir, against 4% of all others."], "caution": "Some of these results are doubtful; see the notes after them.", "values": {"sites": {"Ca": {"Vzz_1e21_V_per_m2": 0.49, "asymmetry": 0.0, "isotope": "43Ca", "quadrupole_coupling_size_MHz": 0.479, "highest_NQR_line_MHz": 0.103}, "Mg": {"Vzz_1e21_V_per_m2": -0.2, "asymmetry": 0.0, "Vzz_axis": "along c", "isotope": "25Mg", "quadrupole_coupling_size_MHz": 0.948, "highest_NQR_line_MHz": 0.284}, "Ni": {"Vzz_1e21_V_per_m2": 2.07, "asymmetry": 0.0, "isotope": "61Ni", "quadrupole_coupling_size_MHz": 8.1, "highest_NQR_line_MHz": 4.05}, "Ge": {"Vzz_1e21_V_per_m2": -6.09, "asymmetry": 0.56, "isotope": "73Ge", "quadrupole_coupling_size_MHz": 28.8, "highest_NQR_line_MHz": 4.68}}}, "structure": {"cell": {"a": 4.107, "c": 10.959}, "sites": [["Ca", "2a", 0, 0, 0], ["Mg", "2c", 0, 0.5, 0.25], ["Ni", "2d", 0, 0.5, 0.75], ["Ge", "4e", 0, 0, 0.3872]], "relaxed_in": "r²SCAN", "starting_structure": "a calculated one from the Alexandria database"}, "ground_state": {"method": "r²SCAN", "program": "our DFT code", "energy_above_hull_meV_per_atom": 92, "magnetic_order": "none"}, "notes_on_the_results": {"notes": ["At Ca, Ni and Ge, a coarser mesh of k-points may change the gradient by up to a quarter, or by 0.04 × 10²¹ V/m² where it is small."]}, "run_times": {"this_property": ["Our DFT code, r²SCAN single point with electric field gradients, 2 runs (5 atoms): 23 s (2,048 k-points) and 38 s (4,608 k-points) on 4 vCPUs (AMD EPYC)."]}}